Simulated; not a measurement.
{"formula": "Ce2O3", "space_group": "P-3m1", "property": "relaxed structure and ground state", "method": {"name": "vdW-DF-cx", "program": "VASP 6.6.1", "in_general": "The crystal is relaxed with density functional theory in VASP, a plane-wave PAW code, using vdW-DF-cx, a nonlocal van der Waals functional, with spin. DFT starts from a learned potential's guess (PET-MAD or PET-OMat) where that lies near the starting structure, and from the starting structure too where the guess goes far. A few collinear magnetic orders are tried wherever a moment survives, and the relaxation keeps the starting symmetry unless such an order lowers it. All this is at 0 K, for perfectly ordered crystals, without zero-point energy, spin–orbit coupling or a Hubbard U. VASP gives the energies, forces and stresses, and our own optimiser moves the atoms and the cell, with the stress corrected for the finite cutoff.", "caveats": ["A partly filled f shell can have several states, which VASP didn't search, so this one may not be the lowest. We haven't tested this functional against measurements on such crystals.", "The ground state's runs didn't search the filling of the open d or f shell, so a state of lower energy, perhaps with a gap, may have been missed.", "A structure of 1926 has it in P321. This is the accepted one, in P-3m1."]}, "notes": ["Ce's 4f electrons are in the valence. Functionals often place such levels poorly, and we haven't tested vdW-DF-cx on them.", "A partly filled f shell can have several states, which VASP didn't search, so this one may not be the lowest. We haven't tested this functional against measurements on such crystals."], "values": {"volume_Å3_per_atom": 14.92, "density_g_per_cm3": 7.3, "formation_energy_eV_per_atom": -3.376, "band_gap_eV": 0.0, "magnetic_order": "ferromagnetic", "net_spin_moment_μB_per_formula_unit": 2.0, "largest_atomic_spin_moment_μB": 0.8}, "structure": {"cell": {"a": 3.807, "c": 5.946}, "sites": [["Ce", "2d", "1/3", "2/3", 0.2434], ["O", "1a", 0, 0, 0], ["O", "2d", "1/3", "2/3", 0.6431]], "relaxed_in": "vdW-DF-cx", "starting_structure": "a calculated one from the Materials Project", "before_relaxation": {"space_group": "P-3m1", "cell": {"a": 3.871, "c": 5.896}, "sites": [["Ce", "2d", "1/3", "2/3", 0.2387], ["O", "1a", 0, 0, 0], ["O", "2d", "1/3", "2/3", 0.6489]]}}, "notes_on_the_results": {"notes": ["Relaxed Ce₂O₃: space group P-3m1, 5 atoms in the primitive cell, 14.92 Å³ per atom, 7.30 g/cm³", "Neighbours: Ce has 7 O (3 at 2.30, 1 at 2.38 and 3 at 2.63 Å). O1 has 6 Ce at 2.63 Å. O2 has 4 Ce (3 at 2.30 and 1 at 2.38 Å). The shortest Ce–Ce distance is 3.63 Å.", "Formation energy: −3.376 eV per atom, from fcc Ce (space group Fm-3m) and O₂ molecules.", "Magnetism: ferromagnetic, with a net moment of 2.00 μB per formula unit (μ₀M = 0.312 T). The pairs that O bridges at over 140° are Ce–O–Ce at 5.26 Å (180°). The moments within atomic spheres, whose radii are about 0.4 of each atom's shortest bond and so grow with it, are Ce 0.80, O1 −0.04 μB.", "This is the lowest state found from 13 collinear starts. On the structure relaxed from parallel spins, rougher runs with fewer k-points give the states these energies in meV per Ce, by the share of Ce–Ce pairs that are opposed: parallel, 0; none at 3.63 Å, all at 3.76 Å and none at 5.26 Å, +32; all at 3.63 Å, none at 3.76 Å and all at 5.26 Å, +54; 2/3 at 3.63 Å, 1/3 at 3.76 Å and none at 5.26 Å (0.6 μB on Ce), +64. With each relaxed and with the full k-points, the best other state lies 29 meV per Ce higher. The list leaves out further states, from +65 up.", "Band gap (vdW-DF-cx): none, so it is a metal. The density of states at the Fermi level, averaged over about 0.1 eV, is 1.85 per eV per atom. Its spin polarisation is 100%, in favour of the majority spin. It is a half-metal: the minority spin has a gap of 3.73 eV, with the Fermi level 3.48 eV above the gap's lower edge."]}, "run_times": {"this_calculation": ["VASP, vdW-DF-cx single point, 18 runs: from 24 s (5 atoms, 240 k-points, light settings) to 4.0 min (10 atoms, 432 k-points, spin-polarised) on 16 vCPUs, summing to 27 min.", "The learned potential PET-OMat, finite-difference Hessian to precondition DFT's relaxation, 2 runs: 9 s (5 atoms) and 11 s (10 atoms) on 4 vCPUs (Intel Xeon).", "VASP, vdW-DF-cx relaxation, 2 runs (spin-polarised): 4.5 min (5 atoms, 288 k-points, 4 steps) and 5.5 min (10 atoms, 144 k-points, 3 steps) on 16 vCPUs.", "VASP, vdW-DF-cx single point with band energies (5 atoms, 756 k-points, bands at 243 k-points, spin-polarised): 3.0 min on 16 vCPUs (Intel Xeon).", "Together these used 11 vCPU-hours."]}}